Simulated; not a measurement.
{"formula": "TiNiP2", "space_group": "P4/nmm", "property": "electric field gradients and quadrupole couplings", "method": {"name": "r²SCAN", "program": "our DFT code", "known_error": "In our tests on 74 crystals, 83 quadrupole couplings of various elements lay typically 10% from the measured ones, and within 25% four times in five, though small ones can be far off."}, "notes": ["The gradients are for atoms at rest. Vzz is the tensor's principal value of largest size. A coupling is the size of eQVzz/h, for the isotope's tabulated quadrupole moment Q (Stone, IAEA, INDC(NDS)-0833, 2021). A site's number counts its element's sites in the structure's order.", "The gradient at Ni is less sure than the known error says. In our repeats of gradients over 0.3 × 10²¹ V/m² that passed our other checks, our DFT code's and VASP's sizes differed by over a quarter at 17 of 48 sites of Ni and 12 of 44 of Ir, against 4% of all others."], "caution": "Some of these results are doubtful; see the notes after them.", "structure": {"origin_choice": 2, "cell": {"a": 3.49, "c": 8.527}, "sites": [["Ti", "2c", 0.25, 0.25, 0.2782], ["Ni", "2a", 0.75, 0.25, 0], ["P", "2b", 0.75, 0.25, 0.5], ["P", "2c", 0.25, 0.25, 0.8351]], "relaxed_in": "r²SCAN", "starting_structure": "a calculated one from the Alexandria database"}, "values": {"sites": {"Ti": {"Vzz_1e21_V_per_m2": -0.78, "asymmetry": 0.0, "Vzz_axis": "along c", "isotope": "49Ti", "quadrupole_coupling_size_MHz": 4.64, "highest_NQR_line_MHz": 0.995}, "Ni": {"Vzz_1e21_V_per_m2": 3.29, "asymmetry": 0.0, "isotope": "61Ni", "quadrupole_coupling_size_MHz": 12.9, "highest_NQR_line_MHz": 6.45}, "P1": {"Vzz_1e21_V_per_m2": -8.81, "asymmetry": 0.0}, "P2": {"Vzz_1e21_V_per_m2": 1.43, "asymmetry": 0.0}}}, "ground_state": {"method": "r²SCAN", "program": "our DFT code", "energy_above_hull_meV_per_atom": 74, "magnetic_order": "none"}, "notes_on_the_results": {"notes": ["At Ni, P1 and P2, a coarser mesh of k-points may change the gradient by up to a quarter, or by 0.04 × 10²¹ V/m² where it is small.", "The remaining notes are on the crystal's structure and ground state.", "Another structure of this formula, one from Alexandria in space group Pnma, lies 14 meV per atom below the crystal."]}, "run_times": {"this_property": ["Our DFT code, r²SCAN single point with electric field gradients (8 atoms, 3,888 k-points): 12 s on 16 vCPUs (AMD EPYC).", "Our DFT code, r²SCAN single point with electric field gradients (8 atoms, 1,690 k-points): 43 s on 4 vCPUs (Intel Xeon).", "Together these used 6.1 vCPU-minutes."]}}